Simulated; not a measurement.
{"step": "CHCHCHCHC(CH)O* + O* → CHCHCHCHC(C)O* + OH*", "face": "Ir(211)", "about": "Part of a network of reactions for the thermal atomic layer deposition of Ir on itself. The slab was cut from the crystal at rev-vdW-DF2's lattice (a = 3.859 Å), and is 8.5 Å thick, with its lowest 50% of atoms held. It has (111) terraces three atoms wide, between (100) steps. In rev-vdW-DF2's tests of this slab with Cl, CO and an adatom, a finer k-mesh than the energies' moved an energy of adsorption by up to 0.008 eV (0.4%), a wider cell (where the site was the same) by 0.009 eV (0.5%), and more held layers by 0.02 eV (1.2%), where the percentages are of those energies' mean size.", "method": "Plane-wave PAW DFT in our DFT code. rev-vdW-DF2 made the structures and vibrations, from starts that learned potentials proposed, and r²SCAN+rVV10, optB88-vdW and RPBE are single points on those structures. optB88-vdW is close kin to rev-vdW-DF2, so their agreement shows little, and RPBE has no dispersion, so it binds large fragments too weakly. A star marks what is adsorbed. Each fragment is alone in its cell on a clean face, where a film that grows is crowded and rough. Energies are electronic, with no zero-point energy unless they say so. The slab is Ir72, with its lowest 36 atoms held, in a cell of 1.09 nm² by 25 Å, with a dipole correction. Its k-mesh is 2×2 shifted for structures and 3×3 shifted for energies, which are extrapolated from a Gaussian smearing of 0.2 eV. Each energy had a search for lower electronic states. rev-vdW-DF2's also tested for a magnet, and the other methods have spin only where it found one. Wavenumbers are with the slab held still, so by the reduced mass the stretch of a bond to one of its atoms is too low, by up to about half where that atom is much the lighter. Reactants and products are each at their lowest found, and apart, from runs that aren't among those timed here. Atoms count as bonded within 1.22 times the sum of their covalent radii plus 0.1 Å, and hollows of different stacking aren't told apart.", "search": "The learned potential PET-MAD began 18 scans and 40 guesses with the bonds half made, and refined the lowest, which it also tried at 24 other places. Another learned potential climbed from 32 copies of the lowest tops. DFT tried 2 of the lowest paths, and a lower one may exist. Moves between sites and conformers are taken to be faster than the step. One calculator jumped between all these structures, which is the likely cause of any warning on its trajectory's energy.", "known_errors": ["Against 15 barriers of small molecules on Ru, Rh, Ir and NiAl, derived from measurements (three are those of functionals that match molecular beams, one of them RPBE), the mean absolute error was 0.41 eV (46% of the mean size) in rev-vdW-DF2, 0.50 (55%) in r²SCAN+rVV10, 0.35 (39%) in optB88-vdW and 0.16 (18%) in RPBE. On average rev-vdW-DF2 put the 7 from the gas 0.56 eV (77%) too low, the 5 splittings on the surface 0.29 eV (31%) too low and the 3 recombinations 0.28 eV (22%) too high. In rev-vdW-DF2, 29 differences between them of over 0.2 eV (0.87 on average) were 58% off, and 86% had the right sign. So rev-vdW-DF2 missed our pass mark (0.2 eV and 25%, with differences under 50% off and 85% right in sign). RPBE met it. Trends between faces are barely tested. No measured case had a halogen, a precursor or a large ligand, or was on Mo or a silicide.", "A random 162 steps were searched again on PET-MAD alone, about three times as hard and from another seed. In rev-vdW-DF2 its top was over 0.1 eV lower (about 14% of a typical barrier) in 24, and that much higher in 11. Only 10 of the lower ones were converged saddles that lead to the products, and those were at most 0.5 eV lower.", "As a test of the program alone, VASP made r²SCAN+rVV10 single points on the same structures for 1099 steps of smaller fragments without spin. Its barriers differed from our DFT code's by a mean 0.004 eV (0.6% of their mean size), and by at most 0.03."], "outcome": "The top is a saddle that was converged on DFT's forces, with a negative curvature along its mode. DFT relaxations from its two sides gave the structures before and after it. Those could stop at 0.05 eV/Å, so either may be a shelf and no true minimum.", "top_above_the_reactants_eV": {"rev-vdW-DF2": 1.58, "r²SCAN+rVV10": 1.7, "optB88-vdW": 1.63, "RPBE": 1.6, "range": "0.12 eV, 7% of their mean size (0.12 eV without RPBE)"}, "reaction_energy_eV": {"rev-vdW-DF2": 0.16, "r²SCAN+rVV10": 0.16, "optB88-vdW": 0.23, "RPBE": -0.04, "range": "0.27 eV, 183% of their mean size (0.07 eV without RPBE)", "signs": "differ, but only by RPBE's"}, "rates": {"about": "By transition-state theory, at kT/h over the highest in free energy of the top and the two sides, with no tunnelling, diffusion or count of equivalent paths. Where two fragments meet, a constant is per site, and is to be multiplied by both coverages. The adsorbate's atoms vibrate harmonically on a rigid slab, with imaginary modes and those under 50 cm⁻¹ raised to that, which understates the entropy of what is loosely bound.", "°C": [200, 300, 400], "forward": {"rev-vdW-DF2_zero_point_change_to_the_top_eV": -0.15, "rev-vdW-DF2_prefactor_over_the_top_at_300_°C_per_s": "1.1e+13", "log10_rate_constant_per_s": {"rev-vdW-DF2": [-2.2, 0.5, 2.4], "r²SCAN+rVV10": [-3.5, -0.6, 1.5], "optB88-vdW": [-2.7, 0.1, 2.1], "RPBE": [-2.4, 0.4, 2.3], "range": [1.3, 1.1, 0.9], "range_without_RPBE": [1.3, 1.1, 0.9]}}, "backward": {"rev-vdW-DF2_zero_point_change_to_the_top_eV": -0.12, "rev-vdW-DF2_prefactor_over_the_top_at_300_°C_per_s": "9.9e+11", "log10_rate_constant_per_s": {"rev-vdW-DF2": [-1.9, 0.5, 2.2], "r²SCAN+rVV10": [-3.2, -0.6, 1.3], "optB88-vdW": [-1.6, 0.8, 2.4], "RPBE": [-4.1, -1.3, 0.6], "range": [2.5, 2.1, 1.8], "range_without_RPBE": [1.6, 1.4, 1.1]}}}, "in_rev-vdW-DF2": {"apart": {"CHCHCHCHC(CH)O*": "C to 2 Ir (×2); C to 1 Ir (×3); O to 1 Ir", "O*": "O to 2 Ir", "CHCHCHCHC(C)O*": "C to 4 Ir; C to 1 Ir (×3); C to 2 Ir", "OH*": "O to 2 Ir"}, "along_the_path": {"before": {"eV_against_the_top_on_the_structures_mesh": -0.84, "parting_C10–H11_Å": 1.1, "forming_H11–O13_Å": 2.45, "bonded": "C to 2 Ir (×2); C to 1 Ir (×3); O to 1 Ir (×2)"}, "top": {"eV_against_the_top_on_the_structures_mesh": 0.0, "parting_C10–H11_Å": 1.42, "forming_H11–O13_Å": 1.23, "bonded": "C to 2 Ir (×2); C to 1 Ir (×3); O to 1 Ir (×2)"}, "after": {"eV_against_the_top_on_the_structures_mesh": -0.76, "parting_C10–H11_Å": 3.34, "forming_H11–O13_Å": 0.98, "bonded": "C to 2 Ir (×2); C to 1 Ir (×3); O to 1 Ir (×2)"}}, "at_the_top": {"bonds_to_the_slab_Å": {"C1–Ir(s)": [2.0, 2.22], "C3–Ir(s)": [2.19], "C5–Ir(s)": [2.36], "C7–Ir(s)": [2.21], "C10–Ir(s)": [2.0, 2.07], "O12–Ir(s)": [2.11], "O13–Ir(s)": [1.85]}, "own_bonds_Å": {"C1–C3": 1.43, "C3–C5": 1.46, "C5–C7": 1.43, "C7–C9": 1.47, "C9–C10": 1.45, "C9–O12": 1.29, "H11–O13": 1.23}, "bader_charge_e": -1.29, "bader_charges_e": {"C1": -0.25, "C3": -0.08, "C5": -0.06, "C7": -0.07, "C9": 0.74, "C10": -0.42, "O12": -1.04, "O13": -0.81}, "work_function_eV": {"clean": 5.53, "with_it": 5.1}, "d_band_centre_of_the_bonded_atoms_when_clean_eV": -2.0, "largest_move_of_a_slab_atom_Å": 0.17, "wavenumbers_cm-1": "1495i 131 146 175 202 252 277 293 328 376 412 462 512 522 572 639 660 677 689 778 870 879 909 940 953 1007 1074 1178 1190 1211 1237 1288 1316 1369 1412 2992 3004 3025 3061", "structure_Å": "C1 0.00 0.00 1.66; H2 0.55 0.76 2.23; C3 0.18 -1.37 2.04; H4 0.89 -1.61 2.83; C5 -0.69 -2.47 1.62; H6 -0.23 -3.46 1.72; C7 -2.12 -2.45 1.50; H8 -2.69 -1.62 1.91; C9 -2.86 -3.71 1.33; C10 -2.22 -4.89 0.76; H11 -1.35 -5.82 1.38; O12 -4.13 -3.70 1.57; O13 -0.81 -6.91 1.56; Ir(s) -1.08 0.61 0.09; Ir(s) 1.09 -1.09 0.07; Ir(s) -1.46 -1.97 -0.56; Ir(s) -1.72 -4.54 -1.22; Ir(s) -3.33 -6.35 -0.05; Ir(s) -5.33 -4.56 0.07; Ir(s) -1.06 -8.00 0.09"}}, "run_times": ["a search for a fragment's poses with the learned potential PET-MAD (84 atoms): 532 s on 16 vCPUs (AMD EPYC).", "a search for a step's saddles with the learned potential PET-MAD (85 atoms): 832 s on 16 vCPUs (AMD EPYC).", "rev-vdW-DF2 search for a saddle and its ends in our DFT code, with the learned potential PET-MAD choosing the steps (85 atoms): 833 s on 16 vCPUs (AMD EPYC).", "rev-vdW-DF2 relaxation of a slab in our DFT code (72 atoms): 37 s on 16 vCPUs (AMD EPYC).", "rev-vdW-DF2 single point on a slab in our DFT code, with a search for lower electronic states, 3 runs (72 to 85 atoms): 23 to 637 s each on 16 vCPUs (AMD EPYC, Intel Xeon).", "r²SCAN+rVV10 single point on a slab in our DFT code, with a search for lower electronic states, 2 runs (72 to 85 atoms): 120 to 562 s each on 16 vCPUs (AMD EPYC, Intel Xeon).", "optB88-vdW single point on a slab in our DFT code, with a search for lower electronic states, 2 runs (72 to 85 atoms): 48 to 57 s each on 16 vCPUs (AMD EPYC).", "RPBE single point on a slab in our DFT code, with a search for lower electronic states, 2 runs (72 to 85 atoms): 37 to 114 s each on 16 vCPUs (AMD EPYC, Intel Xeon).", "searches for saddles and their ends with a learned potential, and not DFT (85 atoms): 32 s on one shared H100.", "rev-vdW-DF2 force constants of an adsorbate by finite differences in our DFT code, 3 runs (85 atoms): 432 to 691 s each on 16 vCPUs (AMD EPYC, Intel Xeon)."]}